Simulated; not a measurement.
{"formula": "MgHfN2", "space_group": "R-3m", "property": "lattice thermal conductivity", "of": {"temperature_K": 300}, "method": {"name": "the phonons' Boltzmann equation with three-phonon, four-phonon and isotope scattering, and wave-like tunnelling between branches, on forces from r²SCAN", "program": "The DFT code, phono3py 4.13 and FourPhonon 1.3, with our own scripts for the force constants", "known_error": "In our test of r²SCAN near 300 K on 44 crystals that are bonded in three dimensions, it lay typically 13% above single crystals' measured values and 50% above polycrystals', and one in ten was off by a factor of 2."}, "notes": ["The crystal is taken as perfectly ordered, and any mixing of its elements on one kind of site, as in a solid solution, would usually lower the conductivity, and greatly if their masses differ widely.", "The conductivity is a mean over directions, for the perfect lattice as it is at 0 K, whether or not that survives to this temperature.", "The force constants were fitted to the forces in 108 randomly displaced supercells, with Born charges found by perturbation theory with r²SCAN.", "The strongest bonds set the cubic forces' share, which says little of a loosely held atom.", "The carriers' medians are weighted by the heat that each mode carries, and that of the free path needn't be the product of the other two. These medians follow whichever modes still carry the heat, so more scattering can raise them.", "Branches are counted from the lowest at each wavevector.", "The phonons' mesh has 3,249 wavevectors, and a listed mode's share of the heat is that of all its equivalent wavevectors together. The modes nearest Γ also stand for the longer waves that the mesh misses, so their shares, and those of the lowest frequencies, depend on the mesh.", "Tunnelling between branches is in the conductivity, and is left out of the shares of the heat and of the medians.", "The grains' walls are taken to scatter every phonon. The values by axis within one grain have the bulk crystal's tunnelling.", "Wavevectors q are in the reciprocal axes of the conventional cell.", "The values leave out spin–orbit coupling.", "The remaining notes are on the crystal's structure and ground state.", "The gap in r²SCAN is typically 20 to 30% too narrow, by our tests."], "values": {"conductivity_W_per_m_K": 18, "conductivity_by_axis_W_per_m_K": {"a": 21, "b": 21, "c": 12}, "isotopically_pure_conductivity_W_per_m_K": 19, "conductivity_in_100_nm_grains_W_per_m_K": 11, "conductivity_by_axis_within_one_100_nm_grain_W_per_m_K": {"a": 14, "b": 14, "c": 5.2}, "frequency_below_which_heat_is_carried_in_100_nm_grains_cm-1": {"50%": 137, "90%": 302}, "percent_of_heat_by_the_lowest_three_branches_in_100_nm_grains": 81, "lattice_thermal_diffusivity_mm2_per_s": 6.5, "isochoric_heat_capacity_MJ_per_m3_K": 2.81, "heat_carriers": {"median_free_path_nm": 43, "median_speed_km_per_s": 3.8, "median_lifetime_ps": 11, "percent_of_heat_capacity_that_carries_half_the_heat": 1.3}, "frequency_below_which_heat_is_carried_cm-1": {"50%": 97, "90%": 234}, "percent_of_heat_by_frequency_cm-1": {"0 to 50": 26, "50 to 100": 25, "100 to 150": 21, "150 to 200": 15, "200 to 250": 4, "250 to 300": 3, "300 to 350": 1, "over 350": 5}, "percent_of_heat_by_branch": {"1": 11, "2": 36, "3": 42, "4": 2, "5": 3, "6": 1, "7 to 12": 5}, "modes_that_carry_the_most_heat": [{"branch": 3, "at": "q = (1/19, 0, 0)", "equivalent_wavevectors": 6, "frequency_cm-1": 46, "speed_km_per_s": 7.1, "lifetime_ps": 92, "percent_of_heat": 7.3}, {"branch": 3, "at": "q = (0, 0, 1/3)", "equivalent_wavevectors": 2, "frequency_cm-1": 48, "speed_km_per_s": 6.4, "lifetime_ps": 190, "percent_of_heat": 5.4}, {"branch": 2, "at": "q = (0, 1/19, 1/3)", "equivalent_wavevectors": 6, "frequency_cm-1": 43, "speed_km_per_s": 4.3, "lifetime_ps": 130, "percent_of_heat": 3.8}, {"branch": 2, "at": "q = (1/19, 0, 0)", "equivalent_wavevectors": 6, "frequency_cm-1": 29, "speed_km_per_s": 4.4, "lifetime_ps": 94, "percent_of_heat": 2.9}, {"branch": 3, "at": "q = (0, 1/19, 1/3)", "equivalent_wavevectors": 6, "frequency_cm-1": 62, "speed_km_per_s": 6.1, "lifetime_ps": 31, "percent_of_heat": 1.8}, {"branch": 2, "at": "q = (1/19, 0, 1/3)", "equivalent_wavevectors": 6, "frequency_cm-1": 42, "speed_km_per_s": 3.9, "lifetime_ps": 75, "percent_of_heat": 1.8}, {"branch": 1, "at": "q = (1/19, 0, 1/3)", "equivalent_wavevectors": 6, "frequency_cm-1": 41, "speed_km_per_s": 4.6, "lifetime_ps": 53, "percent_of_heat": 1.7}, {"branch": 2, "at": "q = (1/19, 1/19, 1/3)", "equivalent_wavevectors": 12, "frequency_cm-1": 55, "speed_km_per_s": 3.9, "lifetime_ps": 43, "percent_of_heat": 1.6}], "heat_capacity_weighted_anharmonic_linewidth_percent_of_frequency": 1.9, "cubic_forces_at_classical_thermal_displacements_percent_of_harmonic": 12, "four_phonon_percent_of_heat_carrying_phonons_scattering": 6, "tunnelling_percent_of_conductivity": 1}, "structure": {"cell": {"a": 3.182, "c": 15.351}, "sites": [["Mg", "3a", 0, 0, 0], ["Hf", "3b", 0, 0, 0.5], ["N", "6c", 0, 0, 0.2456]], "relaxed_in": "r²SCAN", "starting_structure": "a calculated one from the Alexandria database"}, "ground_state": {"method": "r²SCAN", "program": "dft", "energy_above_hull_meV_per_atom": 13, "magnetic_order": "none"}, "notes_on_the_results": {"notes": ["The conductivity would be 7% higher without four-phonon scattering, and 2% lower in the relaxation-time approximation.", "Our own correction for the longest sound waves, which phono3py's mesh samples poorly, gives 11% of the conductivity.", "By the fitted force constants, the lowest optical mode at Γ is 158 cm⁻¹, moving the atoms mostly perpendicular to c, with 57% of its kinetic energy on Mg, 22% on N and 21% on Hf; and the lowest mode of the waves that double the cell, at q = (0, 0, 3/2), is 63 cm⁻¹, moving the atoms mostly perpendicular to c, with 97% of its kinetic energy on Hf.", "A separate calculation of its harmonic spectrum, by frozen waves, found no imaginary mode at its own wavevectors.", "The remaining notes are on the crystal's structure and ground state.", "The crystal lies 13 meV per atom above another structure of this formula, one built by analogy with a form of MgZrN₂, in space group I4_1/amd."]}, "run_times": {"this_property": ["Drawing of randomly displaced supercells: 1 s on 4 vCPUs (Intel Xeon).", "r²SCAN single point, 108 runs: from 7 s (20 atoms, 18 k-points) to 47 s (32 atoms, 18 k-points) on 4 vCPUs (AMD EPYC), summing to 30 min.", "r²SCAN single point, 4 runs (32 atoms): from 16 s (48 k-points) to 20 s (60 k-points) on 16 vCPUs (AMD EPYC), summing to 72 s.", "r²SCAN DFPT permittivity and Born charges with their ground state (4 atoms, 432 k-points, further k-points of its own for the field's response): 39 s on 4 vCPUs (AMD EPYC).", "phono3py and FourPhonon, phonon Boltzmann transport with three-phonon scattering and randomly sampled four-phonon processes, after a fit of force constants to given forces (4 atoms, 3,249 three-phonon q-points): 3.4 min on 16 vCPUs (AMD EPYC).", "Together these used 3.3 vCPU-hours."]}}